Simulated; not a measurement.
{"subject": "a clean grain boundary", "material": "Ta (bcc)", "boundary": "Σ61 (954)[-111] symmetric tilt boundary", "method": "Plane-wave PAW DFT in our DFT code, at 0 K, without vibrations or spin–orbit coupling. The cell is a periodic bicrystal of 118 atoms, with two equivalent boundaries about 18 Å apart. r²SCAN relaxed its atoms (to 0.01 eV/Å, from a shaken start in place of the program's test for saddles) and its third vector, with the other two held at r²SCAN's bulk lattice. The boundary's energy is the bicrystal's excess over the perfect crystal, on the same k-points in the plane. The work of separation is the energy to part one boundary into two faces in the same repeat, so it has no plastic work and no larger reconstruction. The faces are as the cut leaves them, and may keep part of the boundary. r²SCAN relaxed the faces on a coarser mesh, and their energy is on the bicrystal's. The values in PBEsol and RPBE are single points on r²SCAN's structures, scaled evenly to each method's own bulk volume. The bicrystal's mesh has 54 k-points, a Gaussian smearing of 0.15 eV is extrapolated to none, and the smooth cutoff's middle is 450 eV in r²SCAN, 450 eV in PBEsol and 450 eV in RPBE. The search for lower electronic states was on for these energies.", "search": "Potentials only proposed the structures. 3,420 trials, many with annealing, varied the grains' slide and the boundary's number of atoms, in repeats of up to 2 coincidence cells. Most ran on the learned potential NEP89, and the learned potential PET-MAD ranked the best. The first two searches, which were independent, ended on the same energy. r²SCAN relaxed 4 candidates, and this is the lowest that ended soundly, or the simplest within 0.003 J/m² plus 0.7% of it. The cut is the weakest that the potential found among 79 flat and wavy ones, with the two weakest compared in r²SCAN.", "lab_check": "This sort missed its lab check, of clean boundaries in metals. The median of three of our higher-energy boundaries stood for a polycrystal. The energies were measured hot, and ours are at 0 K. Works of separation are unchecked.", "our_tests": "These are of samples from all our crystals. Of 62 boundaries searched again, about three times as long and from other seeds, 4 fell by 3 to 5% in energy and no other by over 1%. In 30, grains 1.7 times as thick changed the energy by 1.3% on average (at most 6.5%), and the excess volume by 0.03 Å (10% of its mean). Relaxing 13 again, with no symmetry and the program's own tolerances and test for saddles, left 12 within 0.5%, while one grain of the other transformed. On six, VASP's r²SCAN was within 3% of our DFT code's in the work of separation, and in the energy within 4%, or 0.003 J/m² for a twin of 0.02.", "doubts": ["Some of these results are doubtful; see the notes after them."], "geometry": {"relation": "The upper grain is the lower one turned by 180° about the boundary's normal.", "disorientation_deg": 52.7, "lower_grain's_directions": {"x": "[-111]", "y": "[1 -13 14]"}, "r²SCAN_lattice_constants_A": [3.305, 3.305, 3.305], "in_series": ["symmetric tilt about [-111], at 52.7° (the tilt angle, which is 0° on (110))"]}, "boundary_energy_J_m2": {"r²SCAN": 0.803, "PBEsol": 0.827, "RPBE": 0.754}, "work_of_separation_J_m2": {"r²SCAN": 4.93, "PBEsol": 5.01, "RPBE": 4.25}, "agreement": "The methods agree on the sign of the boundary's energy, and span 9% of r²SCAN's value. The methods agree on the sign of the work of separation, and span 15% of r²SCAN's value.", "r²SCAN_plain_faces": {"about": "r²SCAN relaxed the perfect crystal's slab, 14 Å thick or more and in its smallest repeat, at the flat cut on this plane that the potential found weakest. Where the grains' planes differ, it's the mean of their two slabs. The work to those faces is the work of that cleaving less the boundary's energy.", "work_of_cleaving_the_perfect_crystal_J_m2": 5.79, "work_of_separation_to_those_faces_J_m2": 4.99}, "r²SCAN_form": {"about": "A bond joins atoms within 3.99 Å. An atom is disturbed if its nearest shells, of twelve or more atoms, lie, as a root mean square, over a tenth of the shortest bond from their places in either grain. A hole's radius is the distance from its middle to the nearest nucleus. Counts are for one boundary.", "excess_volume_A3_per_A2": 0.05, "repeat_in_coincidence_cells": 1, "repeat's_area_A2": 60.3, "the_boundary's_plane_is": "no mirror or glide plane", "disturbed_atoms_per_nm2": 24.9, "net_bonds_missing_per_nm2": 0.0, "bonds_cut_in_separation_per_nm2": 59.7, "shortest_distances_A": {"bicrystal": {"Ta–Ta": 2.65}, "bulk": {"Ta–Ta": 2.86}}, "roomiest_hole's_radius_A": {"bicrystal": 2.03, "bulk": 1.85}}, "r²SCAN_sites": {"about": "The 12 most disturbed of the boundary's unlike sites, and then the bulk's.", "columns": ["element", "height_over_the_boundary_A", "in_each_repeat", "bonds", "shortest_bond_A", "mean_bond_A", "voronoi_volume_A3", "bader_charge_e"], "rows": [["Ta", 0.02, 1, 13, 2.65, 3.01, 17.5, -0.12], ["Ta", 0.35, 1, 15, 2.79, 3.2, 19.8, 0.08], ["Ta", -2.38, 1, 13, 2.67, 3.0, 17.4, -0.08], ["Ta", 0.23, 1, 14, 2.84, 3.08, 18.6, 0.03], ["Ta", 0.2, 1, 14, 2.8, 3.05, 18.0, 0.02], ["Ta", 0.22, 1, 14, 2.82, 3.07, 18.3, 0.02], ["Ta", 1.58, 1, 14, 2.82, 3.07, 18.4, 0.02], ["Ta", 1.56, 1, 14, 2.8, 3.06, 18.2, 0.02], ["Ta", 1.64, 1, 14, 2.86, 3.1, 18.7, 0.02], ["Ta", 1.46, 1, 14, 2.75, 3.05, 17.9, 0.03], ["Ta", -2.6, 1, 15, 2.79, 3.19, 19.6, 0.07], ["Ta", -4.86, 1, 14, 2.67, 3.08, 17.8, -0.07], ["Ta", "bulk", null, 14, 2.86, 3.05, 18.0, 0.0]]}, "r²SCAN_other_forms": [{"repeat_in_coincidence_cells": 1, "boundary_energy_J_m2": 0.848, "excess_volume_A3_per_A2": 0.06}, {"repeat_in_coincidence_cells": 1, "boundary_energy_J_m2": 0.87, "excess_volume_A3_per_A2": 0.05}], "r²SCAN_structure": {"about": "The relaxed bicrystal, in Cartesian Å. One boundary lies at z = 17.70, and the other at about 0.", "cell": [[2.862, 0.0, 0.0], [-0.954, 21.075, 0.0], [0.0, 0.0, 35.402]], "atoms": ["Ta 0.45 10.05 0.02", "Ta 0.66 5.38 0.20", "Ta 0.64 0.78 0.22", "Ta -0.38 17.21 0.23", "Ta 2.13 12.56 0.35", "Ta 2.05 7.75 1.46", "Ta 2.08 3.14 1.56", "Ta 1.09 19.58 1.58", "Ta 1.04 14.93 1.64", "Ta 1.30 10.29 2.52", "Ta 1.24 5.53 2.93", "Ta 1.21 0.89 2.99", "Ta 0.20 17.32 3.01", "Ta 0.16 12.73 3.24", "Ta 0.31 7.97 4.07", "Ta 0.28 3.29 4.28", "Ta -0.73 19.72 4.31", "Ta 2.08 15.08 4.42", "Ta 2.19 10.43 5.07", "Ta 2.20 5.71 5.55", "Ta 2.16 1.06 5.67", "Ta 1.13 17.48 5.71", "Ta 1.12 12.88 5.99", "Ta 1.25 8.12 6.71", "Ta 1.24 3.47 7.00", "Ta 0.22 19.89 7.03", "Ta 0.15 15.24 7.16", "Ta 0.22 10.56 7.69", "Ta 0.31 5.88 8.25", "Ta 0.25 1.23 8.38", "Ta -0.78 17.65 8.42", "Ta 2.05 13.00 8.67", "Ta 2.20 8.25 9.41", "Ta 2.20 3.65 9.71", "Ta 1.17 20.07 9.75", "Ta 1.12 15.41 9.85", "Ta 1.11 10.68 10.29", "Ta 1.26 6.05 11.00", "Ta 1.21 1.40 11.10", "Ta 0.20 17.83 11.13", "Ta 0.15 13.16 11.30", "Ta 0.30 8.39 12.20", "Ta 0.30 3.80 12.44", "Ta -0.72 20.22 12.46", "Ta 2.09 15.58 12.51", "Ta 1.98 10.85 12.84", "Ta 2.22 6.16 13.77", "Ta 2.17 1.51 13.81", "Ta 1.17 17.96 13.83", "Ta 1.13 13.33 13.91", "Ta 1.36 8.50 15.10", "Ta 1.25 3.88 15.18", "Ta 0.22 20.30 15.18", "Ta 0.19 15.70 15.19", "Ta 0.11 10.98 15.32", "Ta 2.12 13.43 16.48", "Ta -0.75 18.00 16.50", "Ta 0.34 6.18 16.50", "Ta 0.25 1.54 16.50", "Ta 1.45 11.02 17.72", "Ta 1.25 15.69 17.90", "Ta 1.27 20.29 17.92", "Ta 2.29 3.86 17.93", "Ta -0.22 8.52 18.05", "Ta -0.15 13.33 19.16", "Ta -0.17 17.94 19.26", "Ta 0.82 1.49 19.28", "Ta 0.86 6.14 19.34", "Ta 0.60 10.79 20.22", "Ta 0.67 15.55 20.63", "Ta 0.69 20.18 20.69", "Ta 1.71 3.75 20.72", "Ta 1.75 8.35 20.94", "Ta 1.59 13.11 21.77", "Ta 1.63 17.79 21.98", "Ta 2.63 1.36 22.01", "Ta -0.17 6.00 22.12", "Ta -0.28 10.64 22.77", "Ta -0.29 15.37 23.25", "Ta -0.25 20.02 23.37", "Ta 0.78 3.59 23.41", "Ta 0.79 8.20 23.69", "Ta 0.65 12.96 24.41", "Ta 0.67 17.61 24.70", "Ta 1.69 1.19 24.74", "Ta 1.76 5.83 24.86", "Ta 1.69 10.52 25.39", "Ta 1.60 15.20 25.95", "Ta 1.66 19.84 26.08", "Ta 2.69 3.42 26.12", "Ta -0.14 8.07 26.38", "Ta -0.29 12.82 27.11", "Ta -0.29 17.43 27.42", "Ta 0.73 1.01 27.45", "Ta 0.79 5.66 27.55", "Ta 0.80 10.39 27.99", "Ta 0.65 15.03 28.70", "Ta 0.69 19.68 28.80", "Ta 1.71 3.25 28.83", "Ta 1.76 7.91 29.00", "Ta 1.61 12.68 29.90", "Ta 1.61 17.28 30.14", "Ta 2.63 0.86 30.16", "Ta -0.18 5.50 30.21", "Ta -0.08 10.22 30.54", "Ta -0.32 14.91 31.47", "Ta -0.26 19.56 31.52", "Ta 0.74 3.12 31.53", "Ta 0.78 7.75 31.61", "Ta 0.55 12.58 32.81", "Ta 0.66 17.20 32.88", "Ta 1.69 0.77 32.88", "Ta 1.72 5.38 32.89", "Ta 1.80 10.10 33.02", "Ta -0.21 7.64 34.18", "Ta 2.66 3.07 34.20", "Ta 1.57 14.90 34.20", "Ta 1.66 19.53 34.21"]}, "notes_on_the_results": {"doubts": ["The grains are distorted even in their middles (an atom's neighbours lie up to 0.18 Å from their places), so the two boundaries interact. ", "Its other forms may differ from it only in their grains' thickness.", "In r²SCAN the cleaved cell is spin-polarised."]}, "run_times": ["search for the boundary's low forms, on the learned potential NEP89 (in LAMMPS) and the learned potential PET-MAD, 2 runs: 1,191 to 1,246 s each on 16 vCPUs (Intel Xeon).", "r²SCAN relaxation of the bulk, in our DFT code (1 atoms): 16 s on 16 vCPUs (AMD EPYC).", "r²SCAN relaxation of one form of the boundary, with single points of it and of the perfect crystal, in our DFT code, 3 runs (116 to 118 atoms): 1,181 to 3,199 s each on 16 vCPUs (AMD EPYC, Intel Xeon).", "r²SCAN relaxation of one form of the boundary, with single points of it and of the perfect crystal, in our DFT code (118 atoms): 46 s on one H100.", "r²SCAN single points of the bicrystal and the perfect crystal, in our DFT code (118 atoms): 1,349 s on 32 vCPUs (AMD EPYC).", "search for the weakest cut, on the learned potential PET-MAD (118 atoms): 109 s on 16 vCPUs (AMD EPYC).", "r²SCAN relaxation and single point of the cleaved cell, in our DFT code, 3 runs (47 to 118 atoms): 180 to 361 s each on one H100.", "PBEsol relaxation of the bulk, in our DFT code (1 atoms): 15 s on 16 vCPUs (AMD EPYC).", "PBEsol single points of the bicrystal and the perfect crystal, in our DFT code (118 atoms): 55 s on one H100.", "PBEsol single point of the cleaved cell, in our DFT code (118 atoms): 54 s on one H100.", "RPBE relaxation of the bulk, in our DFT code (1 atoms): 19 s on 16 vCPUs (AMD EPYC).", "RPBE single points of the bicrystal and the perfect crystal, in our DFT code (118 atoms): 52 s on one H100.", "RPBE single point of the cleaved cell, in our DFT code (118 atoms): 59 s on one H100.", "r²SCAN single points of the bicrystal and the perfect crystal, in our DFT code, 2 runs (116 to 118 atoms): 112 to 136 s each on one H100.", "search for the perfect crystal's weakest flat cut, on the learned potential PET-MAD (47 atoms): 30 s on 8 vCPUs (AMD EPYC)."]}